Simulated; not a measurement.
{"series": "Sn adatoms at steps of Pt", "what_changes": "the step", "about": "These values are gathered from the members' own records, and the series may have further members that aren't given here. A pair of members is compared in the methods that have both. The methods disagree on it if two put it in opposite orders, each by more than any stated margin, and it's otherwise too close to tell if one is within that margin. Signs are counted likewise. A percentage is null where the mean size is within the margin. Agreement between methods doesn't show that they're right.", "quantities": [{"quantity": "barrier for hopping along the step's foot, in eV", "methods_and_checks": ["Plane-wave PAW in the DFT code. Sites and paths were searched on a learned potential that was corrected to each member's first method, and were converged in every semilocal one, while any hybrid's values are single points. The steps lie only four to six rows apart, and wider terraces weren't tried. That, the slab's thinness and its k-mesh can each move a small value by a large part of itself. A barrier for hopping is the highest saddle on the lowest route that was found from the adatom's lowest site to a copy of it, less that site's energy. Against 5 measured barriers along steps, r²SCAN+rVV10's median error is 35% (0.27 eV), and against 10 measured Ehrlich–Schwoebel barriers it is 0.15 eV (120% of their mean size), with 0.68 eV the worst. PBEsol's are 39% and 136%, and RPBE's 30% and 98%. Always guessing the median measured value would err by 18% and 0.05 eV (44%), so both miss our marks. It was noticed afterwards that one measured descent probably counts from a trap at the step's brink. Counted so, r²SCAN+rVV10's median error falls to 0.10 eV (85%), which still misses. Real steps have kinks, at which descent can be easier."], "members": [{"member": "a B step (with a triangular microfacet) of Pt(111)", "note": "Its own record lists a doubt.", "PBEsol": 0.403, "r²SCAN+rVV10": 0.387, "RPBE": 0.303}, {"member": "a close-packed step of Pt(100)", "note": "Its own record lists a doubt.", "r²SCAN+rVV10": 0.491, "PBEsol": 0.482, "RPBE": 0.414}, {"member": "an A step (with a square microfacet) of Pt(111)", "note": "Its own record lists a doubt.", "PBEsol": 0.487, "r²SCAN+rVV10": 0.471, "RPBE": 0.414}], "agreement": {"margin": 0.02, "all methods": {"on_each_member's_sign": {"agree": 3, "disagree": 0}, "on_each_pair's_order": {"agree": 2, "disagree": 0, "too_close_to_tell": 1}}, "r²SCAN+rVV10 against PBEsol": {"on_each_member's_sign": {"agree": 3, "disagree": 0}, "on_each_pair's_order": {"agree": 2, "disagree": 0, "too_close_to_tell": 1}, "mean_difference": -0.00767, "mean_absolute_difference_as_percent_of_the_mean_size": 3.0, "mean_absolute_difference_in_changes_between_members_as_percent_of_their_mean_size": 29.8}, "RPBE against PBEsol": {"on_each_member's_sign": {"agree": 3, "disagree": 0}, "on_each_pair's_order": {"agree": 2, "disagree": 0, "too_close_to_tell": 1}, "mean_difference": -0.0803, "mean_absolute_difference_as_percent_of_the_mean_size": 17.6, "mean_absolute_difference_in_changes_between_members_as_percent_of_their_mean_size": 38.1}}}, {"quantity": "Ehrlich–Schwoebel barrier, by a hop, in eV", "methods_and_checks": ["Plane-wave PAW in the DFT code. Sites and paths were searched on a learned potential that was corrected to each member's first method, and were converged in every semilocal one, while any hybrid's values are single points. The steps lie only four to six rows apart, and wider terraces weren't tried. That, the slab's thinness and its k-mesh can each move a small value by a large part of itself. An Ehrlich–Schwoebel barrier is the descent's saddle less that of the terrace's hop. Against 5 measured barriers along steps, r²SCAN+rVV10's median error is 35% (0.27 eV), and against 10 measured Ehrlich–Schwoebel barriers it is 0.15 eV (120% of their mean size), with 0.68 eV the worst. PBEsol's are 39% and 136%, and RPBE's 30% and 98%. Always guessing the median measured value would err by 18% and 0.05 eV (44%), so both miss our marks. It was noticed afterwards that one measured descent probably counts from a trap at the step's brink. Counted so, r²SCAN+rVV10's median error falls to 0.10 eV (85%), which still misses. Real steps have kinks, at which descent can be easier."], "members": [{"member": "a B step (with a triangular microfacet) of Pt(111)", "note": "Its own record lists a doubt.", "PBEsol": 0.319, "r²SCAN+rVV10": 0.359, "RPBE": 0.311}, {"member": "a close-packed step of Pt(100)", "note": "Its own record lists a doubt.", "r²SCAN+rVV10": 0.268, "PBEsol": 0.241, "RPBE": 0.185}, {"member": "an A step (with a square microfacet) of Pt(111)", "note": "Its own record lists a doubt.", "PBEsol": 0.199, "r²SCAN+rVV10": 0.233, "RPBE": 0.159}], "agreement": {"margin": 0.02, "all methods": {"on_each_member's_sign": {"agree": 3, "disagree": 0}, "on_each_pair's_order": {"agree": 3, "disagree": 0}}, "r²SCAN+rVV10 against PBEsol": {"on_each_member's_sign": {"agree": 3, "disagree": 0}, "on_each_pair's_order": {"agree": 3, "disagree": 0}, "mean_difference": 0.0337, "mean_absolute_difference_as_percent_of_the_mean_size": 13.3, "mean_absolute_difference_in_changes_between_members_as_percent_of_their_mean_size": 10.8}, "RPBE against PBEsol": {"on_each_member's_sign": {"agree": 3, "disagree": 0}, "on_each_pair's_order": {"agree": 3, "disagree": 0}, "mean_difference": -0.0347, "mean_absolute_difference_as_percent_of_the_mean_size": 13.7, "mean_absolute_difference_in_changes_between_members_as_percent_of_their_mean_size": 40.0}}}, {"quantity": "Ehrlich–Schwoebel barrier, by exchange, in eV", "methods_and_checks": ["Plane-wave PAW in the DFT code. Sites and paths were searched on a learned potential that was corrected to each member's first method, and were converged in every semilocal one, while any hybrid's values are single points. The steps lie only four to six rows apart, and wider terraces weren't tried. That, the slab's thinness and its k-mesh can each move a small value by a large part of itself. An Ehrlich–Schwoebel barrier is the descent's saddle less that of the terrace's hop. Against 5 measured barriers along steps, r²SCAN+rVV10's median error is 35% (0.27 eV), and against 10 measured Ehrlich–Schwoebel barriers it is 0.15 eV (120% of their mean size), with 0.68 eV the worst. PBEsol's are 39% and 136%, and RPBE's 30% and 98%. Always guessing the median measured value would err by 18% and 0.05 eV (44%), so both miss our marks. It was noticed afterwards that one measured descent probably counts from a trap at the step's brink. Counted so, r²SCAN+rVV10's median error falls to 0.10 eV (85%), which still misses. Real steps have kinks, at which descent can be easier."], "members": [{"member": "a B step (with a triangular microfacet) of Pt(111)", "note": "Its own record lists a doubt.", "PBEsol": 0.654, "r²SCAN+rVV10": 0.598, "RPBE": 0.619}, {"member": "a close-packed step of Pt(100)", "note": "Its own record lists a doubt.", "r²SCAN+rVV10": 0.308, "PBEsol": 0.365, "RPBE": 0.298}, {"member": "an A step (with a square microfacet) of Pt(111)", "note": "Its own record lists a doubt.", "PBEsol": 0.463, "r²SCAN+rVV10": 0.449, "RPBE": 0.379}], "agreement": {"margin": 0.02, "all methods": {"on_each_member's_sign": {"agree": 3, "disagree": 0}, "on_each_pair's_order": {"agree": 3, "disagree": 0}}, "r²SCAN+rVV10 against PBEsol": {"on_each_member's_sign": {"agree": 3, "disagree": 0}, "on_each_pair's_order": {"agree": 3, "disagree": 0}, "mean_difference": -0.0423, "mean_absolute_difference_as_percent_of_the_mean_size": 8.6, "mean_absolute_difference_in_changes_between_members_as_percent_of_their_mean_size": 14.9}, "RPBE against PBEsol": {"on_each_member's_sign": {"agree": 3, "disagree": 0}, "on_each_pair's_order": {"agree": 3, "disagree": 0}, "mean_difference": -0.062, "mean_absolute_difference_as_percent_of_the_mean_size": 12.6, "mean_absolute_difference_in_changes_between_members_as_percent_of_their_mean_size": 17.0}}}, {"quantity": "energy at the step's foot, from the terrace, in eV", "methods_and_checks": ["Plane-wave PAW in the DFT code. Sites and paths were searched on a learned potential that was corrected to each member's first method, and were converged in every semilocal one, while any hybrid's values are single points. The steps lie only four to six rows apart, and wider terraces weren't tried. That, the slab's thinness and its k-mesh can each move a small value by a large part of itself. It is negative where the step's foot binds the adatom more strongly than the terrace does. It wasn't checked against measurements."], "members": [{"member": "a B step (with a triangular microfacet) of Pt(111)", "note": "Its own record lists a doubt.", "PBEsol": -0.556, "r²SCAN+rVV10": -0.52, "RPBE": -0.33}, {"member": "a close-packed step of Pt(100)", "note": "Its own record lists a doubt.", "r²SCAN+rVV10": -0.105, "PBEsol": -0.101, "RPBE": -0.027}, {"member": "an A step (with a square microfacet) of Pt(111)", "note": "Its own record lists a doubt.", "PBEsol": -0.773, "r²SCAN+rVV10": -0.755, "RPBE": -0.568}], "agreement": {"margin": 0.02, "all methods": {"on_each_member's_sign": {"agree": 3, "disagree": 0}, "on_each_pair's_order": {"agree": 3, "disagree": 0}}, "r²SCAN+rVV10 against PBEsol": {"on_each_member's_sign": {"agree": 3, "disagree": 0}, "on_each_pair's_order": {"agree": 3, "disagree": 0}, "mean_difference": 0.0167, "mean_absolute_difference_as_percent_of_the_mean_size": 4.1, "mean_absolute_difference_in_changes_between_members_as_percent_of_their_mean_size": 6.0}, "RPBE against PBEsol": {"on_each_member's_sign": {"agree": 3, "disagree": 0}, "on_each_pair's_order": {"agree": 3, "disagree": 0}, "mean_difference": 0.168, "mean_absolute_difference_as_percent_of_the_mean_size": 35.3, "mean_absolute_difference_in_changes_between_members_as_percent_of_their_mean_size": 22.6}}}, {"quantity": "adsorption energy at the step's foot, in eV", "methods_and_checks": ["Plane-wave PAW in the DFT code. Sites and paths were searched on a learned potential that was corrected to each member's first method, and were converged in every semilocal one, while any hybrid's values are single points. The steps lie only four to six rows apart, and wider terraces weren't tried. That, the slab's thinness and its k-mesh can each move a small value by a large part of itself. An adsorption energy is from the clean slab and the free atom, and is negative where the atom binds. Against 26 measured adsorption energies of metal atoms, nearly all on metals, r²SCAN+rVV10's median error is 26% (0.53 eV; always guessing the measured median gives 15%), and it binds too strongly in 21. That misses our mark of 10%."], "members": [{"member": "a B step (with a triangular microfacet) of Pt(111)", "note": "Its own record lists a doubt.", "PBEsol": -5.927, "r²SCAN+rVV10": -5.889, "RPBE": -4.795}, {"member": "a close-packed step of Pt(100)", "note": "Its own record lists a doubt.", "r²SCAN+rVV10": -6.127, "PBEsol": -6.128, "RPBE": -5.014}, {"member": "an A step (with a square microfacet) of Pt(111)", "note": "Its own record lists a doubt.", "PBEsol": -6.11, "r²SCAN+rVV10": -6.072, "RPBE": -4.997}], "agreement": {"margin": 0.02, "all methods": {"on_each_member's_sign": {"agree": 3, "disagree": 0}, "on_each_pair's_order": {"agree": 2, "disagree": 0, "too_close_to_tell": 1}}, "r²SCAN+rVV10 against PBEsol": {"on_each_member's_sign": {"agree": 3, "disagree": 0}, "on_each_pair's_order": {"agree": 2, "disagree": 0, "too_close_to_tell": 1}, "mean_difference": 0.0257, "mean_absolute_difference_as_percent_of_the_mean_size": 0.4, "mean_absolute_difference_in_changes_between_members_as_percent_of_their_mean_size": 18.4}, "RPBE against PBEsol": {"on_each_member's_sign": {"agree": 3, "disagree": 0}, "on_each_pair's_order": {"agree": 2, "disagree": 0, "too_close_to_tell": 1}, "mean_difference": 1.12, "mean_absolute_difference_as_percent_of_the_mean_size": 18.5, "mean_absolute_difference_in_changes_between_members_as_percent_of_their_mean_size": 9.5}}}]}